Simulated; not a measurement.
{"formula": "CaLaON", "space_group": "R3m", "property": "spin–orbit splittings at the band edges", "method": {"name": "r²SCAN with spin–orbit coupling", "program": "dft", "known_error": "In our tests on 11 semiconductors with no atom heavier than tellurium, r²SCAN's split-off energies were typically 5% under the measured ones (in Carrier and Wei, arXiv:cond-mat/0403409), while its gaps are usually too narrow, and its spin splittings have had only one test against measurement (Sakano et al., arXiv:1205.3005)."}, "notes": ["The bands, and so the gap, were made self-consistent with spin–orbit coupling, with no atom moved.", "Coordinates of k are in the reciprocal axes of the conventional cell.", "The remaining notes are on the crystal's structure and ground state.", "The gap in r²SCAN is typically 20 to 30% too narrow, by our tests."], "structure": {"cell": {"a": 3.627, "c": 17.436}, "sites": [["Ca", "3a", 0, 0, 0], ["La", "3a", 0, 0, 0.4957], ["O", "3a", 0, 0, 0.2551], ["N", "3a", 0, 0, 0.7559]], "relaxed_in": "r²SCAN", "starting_structure": "a calculated one from the Alexandria database"}, "values": {"r²SCAN_gap_without_the_coupling_eV": 2.14, "r²SCAN_gap_with_the_coupling_eV": 2.1, "valence_top_at": "near k = (0.12, 0.43, 1.06)", "conduction_bottom_at": "zone-boundary point k = (0, 0.5, 1)", "valence_spin_splitting_meV": 84, "conduction_spin_splitting_meV": 0, "conduction_spin_splitting_coefficient_α_eV_Å": "under 0.05"}, "ground_state": {"method": "r²SCAN", "program": "dft", "energy_above_hull_meV_per_atom": 71, "magnetic_order": "none"}, "notes_on_the_results": {"notes": ["Without the coupling, neither edge is a threefold level that lies clear of the other bands, so no split-off energy is given.", "Spins at the valence edge: the band's two branches lie 84 meV apart. The edge is a valley away from the k-points at which time reversal makes them meet, so it has no linear coefficient. Of such points the band comes nearest to the edge at the zone-boundary point k = (0, 0.5, 1), 36 meV lower, near which its branches part by 2αk, with α of 0.37 eV Å along [1 0 0] and next to nothing across it.", "Spins at the conduction edge: the band's two branches lie within 1 meV of each other. Near the zone-boundary point k = (0, 0.5, 1) they have no splitting that is linear in k, or one with a coefficient under 0.05 eV Å. The fit gives about 0.041, which is too small to be resolved here."]}, "run_times": {"this_property": ["r²SCAN+SOC single point with band energies (4 atoms, 196 k-points, with a search for the band edges over many further k-points): 19 s on 4 vCPUs (AMD EPYC)."]}}